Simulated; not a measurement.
{"formula": "RbLi2AgBr4", "space_group": "I-42m", "property": "band gap", "method": {"name": "HSE06, without phonons or spin–orbit coupling, but for the values that name the coupling", "program": "dft"}, "notes": ["Coordinates of k are in the reciprocal axes of the conventional cell."], "values": {"band_gap_eV": 4.42, "gap_type": "indirect, but nearly direct", "valence_top_at": "zone-boundary point k = (0, 0, 1)", "conduction_bottom_at": "Γ", "least_direct_gap_eV": 4.44, "least_direct_gap_at": "Γ", "band_gap_with_spin_orbit_eV": 4.36}, "structure": {"cell": {"a": 7.168, "c": 8.844}, "sites": [["Rb", "2a", 0, 0, 0], ["Li", "4d", 0, 0.5, 0.25], ["Ag", "2b", 0, 0, 0.5], ["Br", "8i", 0.2132, 0.2132, 0.3196]], "relaxed_in": "r²SCAN+rVV10", "starting_structure": "a calculated one from the Alexandria database"}, "ground_state": {"method": "r²SCAN+rVV10", "program": "dft", "energy_above_hull_meV_per_atom": 75, "band_gap_eV": 3.53, "magnetic_order": "none"}, "notes_on_the_results": {"notes": ["The gap with spin–orbit coupling is HSE06's, less the 0.06 eV that the coupling takes from the gap in r²SCAN on this structure."], "on_the_method": {"known_error": "In our tests on ten ionic halides to which it gave 4 to 6 eV, HSE06 was 1.1 to 2.6 eV narrower than the measured band gap."}}, "run_times": {"this_property": ["HSE06 single point with band energies (8 atoms, 3×3×3 k-mesh, bands at 4 k-points): 14 s on 16 vCPUs (Intel Xeon).", "r²SCAN single point, 2 runs (8 atoms): 10 s (75 k-points) and 16 s (192 k-points) on 4 vCPUs (Intel Xeon).", "r²SCAN single point with band energies, 2 runs (8 atoms, 75 k-points): 9 s (bands at 6 k-points) and 17 s (bands at 34 k-points) on 4 vCPUs (Intel Xeon).", "r²SCAN+SOC single point with band energies (8 atoms, 75 k-points, with a search for the band edges over many further k-points): 9 s on 16 vCPUs (AMD EPYC).", "Together these used 9.6 vCPU-minutes.", "Of these, the runs added for a study of the band edges with spin–orbit coupling (methods run: r²SCAN, r²SCAN+SOC) used 5.9 vCPU-minutes.", "A calculation may also rest on runs that weren't added for it."]}}